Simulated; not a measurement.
{"formula": "CaRh2GaSi", "space_group": "P4/nmm", "property": "optical response and colour of a metal", "method": {"name": "r²SCAN", "program": "dft", "known_error": "In our tests on 21 metals, its reflectance near 633 nm missed the measured one by 4 percentage points in the median, but by 19 to 28 in copper, TiN and AuAl₂, and in an earlier test by 38 in VN."}, "notes": ["The spectrum is that of independent particles, without local fields or spin–orbit coupling. The free electrons' damping isn't calculated, but taken as 0.1 eV. The transitions between bands are smeared by 0.1 eV, and their lifetimes, which would smooth peaks and dips, are left out.", "A reflectance is a flat surface's at normal incidence, and the colour is that of its mirror reflection in daylight. They and ε are means over polarisations. The film is free-standing and has that mean ε, and the sunlight is AM1.5G. The sphere is far smaller than the wavelength, and a value for a range is a mean over photon energy.", "The lowest plasmon is taken as the first energy at which ε₁ rises through zero with an ε₂ under 2, or under 5 if that zero is sharp. The strongest peak of energy loss can lie far higher. Over 8 eV ε₁ often grazes zero, so the plasmon can be many eV wide, and another zero could have counted. Its energy hasn't been tested against measurement."], "structure": {"origin_choice": 2, "cell": {"a": 4.135, "c": 10.005}, "sites": [["Ca", "2c", 0.25, 0.25, 0.2479], ["Rh", "2a", 0.75, 0.25, 0], ["Rh", "2c", 0.25, 0.25, 0.6442], ["Ga", "2b", 0.75, 0.25, 0.5], ["Si", "2c", 0.25, 0.25, 0.8799]], "relaxed_in": "r²SCAN", "starting_structure": "a calculated one from the Open Quantum Materials Database"}, "values": {"unscreened_plasma_energy_of_free_electrons_eV": 4.47, "least_unscreened_plasma_energy_over_polarisations_eV": 4.01, "polarisation_of_plasmon_and_onset": "across c", "lowest_plasmon_eV": 14.51, "interband_onset_eV": null, "reflectance_percent": {"450 nm": 51, "550 nm": 56, "633 nm": 63, "650 nm": 64}, "permittivity_at_633_nm": {"ε1": -7.3, "ε2": 15}, "interband_ε2": {"0.5 eV": 39, "0.75 eV": 68, "1 eV": 45, "1.25 eV": 30, "1.5 eV": 23, "2 eV": 14, "3 eV": 10, "5 eV": 4.6}, "plasmonic_quality_−ε1/ε2_at_633_nm": 0.5, "colour_CIELAB": {"L*": 80, "a*": 2, "b*": 5, "C*": 6}, "sunlight_absorbed_by_an_opaque_piece_percent": 37, "daylight_through_a_10_nm_film_percent": 30, "width_of_hyperbolic_range_eV": 0.0, "absorption_of_a_small_sphere_in_water_um2_per_um3": {"400 to 700 nm": 21, "700 to 1350 nm": 4.7}, "mean_interband_ε2_from_800_to_2500_nm": 43}, "ground_state": {"method": "r²SCAN", "program": "dft", "energy_above_hull_meV_per_atom": 0, "magnetic_order": "none"}, "notes_on_the_results": {"notes": ["The free electrons' plasma energy is 4.47 eV (4.7 across c and 4.0 along c). The plasmon is given for light polarised across c, where the crystal conducts best. That polarisation's ε₁ first rises through zero at 4.81 eV, but with an ε₂ of 4.4 that is too damped to count as a plasmon. With such a loss a zero counts only if its width is under a fifth of its energy, and this one's width is 2.48 eV. The lowest zero that is sharp, or has little loss, is the plasmon at 14.51 eV.", "Up to 8 eV, the mean ε₂ of the transitions between bands has a local peak of 68 at 0.8 eV. For light polarised across c, the ε₂ of the transitions between bands is already over 1 at 0.3 eV, the lowest energy that is looked at, so no onset is given. A clear window, in which it stays under 1 just above the plasmon, is looked for only where the plasmon lies under 5 eV.", "At 633 nm, by axis, ε is −4.9 + 17i across c and −12 + 9.2i along c. Depending on the polarisation, it reflects 58% across c and 73% along c, a contrast of 16 points by the unrounded values.", "The absorption of a small sphere of it in water has no strong, clear peak between 0.5 and 5 eV, but rises to 65 μm² per μm³ by 5 eV. The sphere's plasmon needs ε₁ near −3.5 and a small ε₂.", "From 5.45 eV to 5.93 eV, ε₁ is negative for one polarisation and positive for another, and that is the widest of several such stretches. But to count as hyperbolic it has to be larger in size than ε₂ in both, and no such range is 0.05 eV wide. Within that stretch it comes nearest at 5.80 eV, where ε is 1.1 + 4.5i across c and −0.50 + 4.7i along c."]}, "run_times": {"this_property": ["r²SCAN single point with independent-particle optics (10 atoms, 384 k-points, 192-point k-mesh for the optics, 145 bands, k·p interpolation between the k-points): 84 s on 4 vCPUs (AMD EPYC)."]}}